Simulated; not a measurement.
{"formula": "YRh3P", "space_group": "I4mm", "property": "optical response and colour of a metal", "method": {"name": "r²SCAN", "program": "dft", "known_error": "In our tests on 21 metals, its reflectance near 633 nm missed the measured one by 4 percentage points in the median, but by 19 to 28 in copper, TiN and AuAl₂, and in an earlier test by 38 in VN."}, "notes": ["The spectrum is that of independent particles, without local fields or spin–orbit coupling. The free electrons' damping isn't calculated, but taken as 0.1 eV. The transitions between bands are smeared by 0.1 eV, and their lifetimes, which would smooth peaks and dips, are left out.", "A reflectance is a flat surface's at normal incidence, and the colour is that of its mirror reflection in daylight. They and ε are means over polarisations. The film is free-standing and has that mean ε, and the sunlight is AM1.5G. The sphere is far smaller than the wavelength, and a value for a range is a mean over photon energy. The dip is the lowest clear local minimum from 390 to 750 nm, and its place is only rough.", "The lowest plasmon is taken as the first energy at which ε₁ rises through zero with an ε₂ under 2, or under 5 if that zero is sharp. The strongest peak of energy loss can lie far higher. Over 8 eV ε₁ often grazes zero, so the plasmon can be many eV wide, and another zero could have counted. Its energy hasn't been tested against measurement."], "values": {"unscreened_plasma_energy_of_free_electrons_eV": 3.57, "polarisation_of_plasmon_and_onset": "none, as they are those of the mean ε", "lowest_plasmon_eV": 11.36, "interband_onset_eV": null, "reflectance_percent": {"450 nm": 58, "550 nm": 55, "633 nm": 55, "650 nm": 56}, "permittivity_at_633_nm": {"ε1": -0.16, "ε2": 22}, "dip_in_reflectance": {"wavelength_nm": 560, "reflectance_percent": 55}, "interband_ε2": {"0.5 eV": 48, "0.75 eV": 57, "1 eV": 42, "1.25 eV": 41, "1.5 eV": 32, "2 eV": 22, "3 eV": 14, "5 eV": 5.9}, "plasmonic_quality_−ε1/ε2_at_633_nm": 0.01, "colour_CIELAB": {"L*": 80, "a*": -1, "b*": -2, "C*": 2}, "sunlight_absorbed_by_an_opaque_piece_percent": 39, "daylight_through_a_10_nm_film_percent": 19, "width_of_hyperbolic_range_eV": 0.0, "absorption_of_a_small_sphere_in_water_um2_per_um3": {"400 to 700 nm": 14, "700 to 1350 nm": 4.2}, "mean_interband_ε2_from_800_to_2500_nm": 45}, "structure": {"cell": {"a": 3.968, "c": 10.38}, "sites": [["Y", "2a", 0, 0, 0], ["Rh", "2a", 0, 0, 0.4207], ["Rh", "4b", 0, 0.5, 0.2437], ["P", "2a", 0, 0, 0.6319]], "relaxed_in": "r²SCAN", "starting_structure": "a calculated one from the Alexandria database"}, "ground_state": {"method": "r²SCAN", "program": "dft", "energy_above_hull_meV_per_atom": 15, "magnetic_order": "none"}, "notes_on_the_results": {"notes": ["The free electrons' plasma energy is 3.57 eV (3.5 across c and 3.6 along c). The mean ε₁ first rises through zero at 0.45 eV, but with an ε₂ of 58 that is too damped to count as a plasmon. The lowest zero that is sharp, or has little loss, is the plasmon at 11.36 eV.", "Up to 8 eV, the mean ε₂ of the transitions between bands has local peaks of 60 at 0.7 eV and 6.0 at 6.9 eV. It is already over 1 at 0.3 eV, the lowest energy that is looked at, so no onset is given. A clear window, in which it stays under 1 just above the plasmon, is looked for only where the plasmon lies under 5 eV.", "At 633 nm, by axis, ε is 1.1 + 21i across c and −2.6 + 25i along c. Depending on the polarisation, it reflects 53% across c and 59% along c, a contrast of 6 points.", "The absorption of a small sphere of it in water has no strong, clear peak between 0.5 and 5 eV, but rises to 80 μm² per μm³ by 5 eV. The sphere's plasmon needs ε₁ near −3.5 and a small ε₂.", "From 5.41 eV to 6.53 eV, ε₁ is negative for one polarisation and positive for another, and that is the widest of several such stretches. But to count as hyperbolic it has to be larger in size than ε₂ in both, and no such range is 0.05 eV wide. Within that stretch it comes nearest at 6.26 eV, where ε is −1.3 + 4.8i across c and 1.5 + 5.3i along c."]}, "run_times": {"this_property": ["r²SCAN single point with independent-particle optics (5 atoms, 864 k-points, 46 empty bands): 5.4 min on 4 vCPUs (AMD EPYC)."]}}